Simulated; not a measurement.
{"formula": "RbLiMgS2", "space_group": "I-4m2", "property": "elastic stiffness", "method": {"name": "r²SCAN, from the stresses under strains of about 1% with the atoms relaxed, at 0 K", "program": "dft", "known_error": "In our tests of r²SCAN on semiconductors and insulators without moments, the bulk modulus was typically 6% from the measured one (167 crystals), and the shear modulus 4%, mostly too high (57)."}, "notes": ["The constants are the independent ones, in Voigt's notation, with x along a and y in the plane of a and b.", "The first three moduli are a polycrystal's, as Hill's means of Reuss's and Voigt's bounds, and they give the sound speeds and the Debye temperature. The hydrostatic bulk modulus is a single crystal's, in the limit of zero pressure. The minimum conductivity is Cahill's estimate of what vibrations alone would carry in the same solid fully disordered, at high temperature, and isn't the crystal's.", "An elastically stable crystal can still have unstable vibrations.", "The remaining notes are on the crystal's structure and ground state.", "The gap in r²SCAN is typically 20 to 30% too narrow, by our tests."], "structure": {"cell": {"a": 4.134, "c": 13.667}, "sites": [["Rb", "2a", 0, 0, 0], ["Li", "2c", 0, 0.5, 0.25], ["Mg", "2d", 0, 0.5, 0.75], ["S", "4e", 0, 0, 0.3465]], "relaxed_in": "r²SCAN", "starting_structure": "a calculated one, made by putting other elements into a structure from the Materials Project or the Crystallography Open Database and relaxing it with the learned potential PET-OMat"}, "values": {"bulk_modulus_GPa": 28.3, "shear_modulus_GPa": 16.6, "young_modulus_GPa": 41.7, "poisson_ratio": 0.25, "elastically_stable": true, "elastic_constants_GPa": {"C11": 71.3, "C12": 8.9, "C13": 13.5, "C33": 44.8, "C44": 9.2, "C66": 24.2}, "density_g_per_cm3": 2.57, "hydrostatic_bulk_modulus_GPa": 27.9, "bulk_modulus_bounds_GPa": [27.9, 28.8], "shear_modulus_bounds_GPa": [14.6, 18.6], "universal_anisotropy_index": 1.4, "bulk_over_shear_modulus": 1.71, "young_moduli_along_x_y_z_GPa": [66.9, 66.9, 40.3], "linear_compressibilities_along_x_y_z_per_TPa": [9.7, 9.7, 16.5], "longitudinal_sound_speed_km_per_s": 4.43, "transverse_sound_speed_km_per_s": 2.54, "mean_sound_speed_km_per_s": 2.82, "debye_temperature_K": 294, "minimum_lattice_thermal_conductivity_W_per_m_K": 0.65}, "ground_state": {"method": "r²SCAN", "program": "dft", "energy_above_hull_meV_per_atom": 0, "magnetic_order": "none"}, "run_times": {"this_property": ["r²SCAN relaxation in a fixed cell for the elastic constants, 5 runs (5 atoms, 147 k-points): from 4 s (1 step) to 20 s (4 steps) on 4 vCPUs, summing to 56 s."]}}